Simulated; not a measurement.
{"formula": "Ba2InTaS6", "space_group": "P2_1/c", "property": "refractive index and optical absorption", "method": {"name": "r²SCAN+rVV10 by independent particles, moved to HSE06's gap, without excitons, local fields, phonons or spin–orbit coupling", "program": "dft", "known_error": "In our tests on 54 crystals with direct gaps over 1.2 eV, it missed the refractive index measured below the gap by 3% on average, while Abbe numbers were about a quarter too high, and absorption near the edge was often only half the measured."}, "notes": ["The onsets share the error of HSE06's gap. In our tests on 150 semiconductors to which it gave 1 to 4 eV, HSE06 missed the measured gap by 0.3 eV on average, and was up to about 1 eV too narrow in ionic ones.", "The remaining notes are on the crystal's structure and ground state.", "The gap in r²SCAN+rVV10 is typically 20 to 30% too narrow, by our tests."], "caution": "Some of these results are doubtful; see the notes after them.", "values": {"refractive_index_at_long_wavelengths": 2.94, "electronic_permittivity": 8.65, "refractive_index_at_589_nm": 3.76, "refractive_index_at_589_nm_by_polarisation": {"nearly perpendicular to the bc plane": 3.72, "at 7° from c": 3.76, "along b": 3.81}, "birefringence_at_long_wavelengths": 0.023, "birefringence_at_589_nm": 0.09, "abbe_number": null, "onset_of_direct_absorption_at_1_per_μm_eV": 1.89, "onset_above_band_gap_eV": 0.24, "onset_of_direct_absorption_at_10_per_μm_eV": 2.32, "direct_absorption_at_589_nm_per_μm": 4.0, "efficiency_of_an_ideal_solar_cell_0.5_μm_thick_by_direct_absorption_percent": 21.2}, "structure": {"cell": {"a": 6.936, "b": 7.019, "c": 12.107, "beta": 124.91}, "sites": [["Ba", "4e", 0.2619, 0.0559, 0.749], ["In", "2a", 0, 0, 0], ["Ta", "2d", 0.5, 0, 0.5], ["S", "4e", 0.1921, -0.0018, 0.2591], ["S", "4e", 0.2512, 0.699, 0.0353], ["S", "4e", 0.3359, 0.2128, 0.0335]], "relaxed_in": "r²SCAN+rVV10", "starting_structure": "a calculated one from the Alexandria database"}, "ground_state": {"method": "r²SCAN+rVV10", "program": "dft", "energy_above_hull_meV_per_atom": 69, "magnetic_order": "none"}, "notes_on_the_results": {"notes": ["Every transition is moved up by 0.45 eV, which makes the least direct gap 1.86 eV, as in HSE06. The band gap in HSE06 is 1.65 eV, and without phonons nothing is absorbed between the two.", "The transition across r²SCAN+rVV10's least direct gap, at Γ, is weak: its Kane energy 2|p|²/m is 0.02 eV, as a mean over polarisations. The first transition at that point whose mean Kane energy is 1 eV or more lies 0.51 eV higher.", "The polarisations' onsets lie close together: their spread, from where one reaches 1 per μm to where all do, is 0.03 eV.", "Up to 9 eV, the mean ε₂, smoothed by 0.1 eV, has peaks of 18 at 2.7 eV and 8.0 at 6.9 eV.", "Light of 589 nm lies above the direct gap, so the index there is the real part of a complex one, which we haven't tested and which can change fast with the wavelength. The mean index rises by 1.1304 from 656 to 486 nm, for an Abbe number of 2.5, which doesn't count, since the crystal absorbs at or near those wavelengths.", "Sunlight (AM1.5G) offers 23.9 mA/cm² above the band gap of 1.65 eV, of which a film 500 nm thick on a mirror, with no reflection at its front, absorbs 17.1 by direct transitions. With only the radiative loss of a perfect absorber with that gap, a film's efficiency would be 21.2%.", "Spin–orbit coupling, which is left out, narrows the least direct gap by 0.06 eV, and may move the onsets by as much."]}, "run_times": {"this_property": ["HSE06 single point with band energies (20 atoms, 36 k-points, bands at 8 k-points): 30 s on 32 vCPUs (AMD EPYC).", "r²SCAN+rVV10 single point with independent-particle optics (20 atoms, 36 k-points, 18-point k-mesh for the optics, 201 bands, k·p interpolation between the k-points): 28 s on 16 vCPUs (AMD EPYC).", "r²SCAN+rVV10 single point with independent-particle optics (20 atoms, 36 k-points, 1 k-point for the optics, 60 empty bands): 18 s on 16 vCPUs (AMD EPYC).", "Together these used 28 vCPU-minutes."]}}